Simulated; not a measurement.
{"formula": "Zn2TiO4", "space_group": "P4_322", "property": "lattice thermal conductivity", "of": {"temperature_K": 600}, "method": {"name": "the phonons' Boltzmann equation with three-phonon, four-phonon and isotope scattering, and wave-like tunnelling between branches, on forces from r²SCAN", "program": "The DFT code, phono3py 4.13 and FourPhonon 1.3, with our own scripts for the force constants", "known_error": "In our tests near 300 K, some in PBEsol, crystals that were too anharmonic for this method or had imaginary modes came out at 0.3 to 4 times the measured value."}, "notes": ["Wavevectors q are in the reciprocal axes of the conventional cell.", "The remaining notes are on the crystal's structure and ground state.", "The gap in r²SCAN is typically 20 to 30% too narrow, by our tests."], "caution": "Some of these results are doubtful; see the notes after them.", "structure": {"cell": {"a": 5.999, "c": 8.38}, "sites": [["Zn", "4a", 0, 0.2432, 0], ["Zn", "4c", 0.2534, 0.2534, 0.625], ["Ti", "4b", 0.5, 0.2376, 0], ["O", "8d", 0.0244, 0.2646, 0.2503], ["O", "8d", 0.265, 0.4844, 0.0168]], "relaxed_in": "r²SCAN", "starting_structure": "a measured one from the Crystallography Open Database"}, "values": {"conductivity_W_per_m_K": null}, "ground_state": {"method": "r²SCAN", "program": "dft", "energy_above_hull_meV_per_atom": 13, "magnetic_order": "none"}, "notes_on_the_results": {"notes": ["The conductivity isn't settled, since at 600 K the calculated widths of its phonons are on average 10.2% of their frequencies, and we trust this perturbation theory only up to 8%. The fitted force constants give no imaginary phonon.", "The solution itself came to 2.94 W/(m K), as a mean over directions. That and the figures below may be far off, and count as no values. In our tests, crystals that were too anharmonic mostly came out at 0.4 to 0.9 times their measured conductivities, but CuI at 4 times. The force constants were fitted to the forces in 50 randomly displaced supercells, with Born charges found by perturbation theory with r²SCAN.", "By direction, the solution came to 2.92 W/(m K) in the plane of a and b, and 2.98 along c.", "The heat capacity is 3.59 MJ/(m³ K). In displacements as large as classical thermal motion's, the cubic forces are 24% of the harmonic ones. The strongest bonds set that figure, which says little of a loosely held atom. Over all the modes, most of which carry little heat, the phonons' widths are on average 10.2% of their frequencies. Four-phonon collisions make 16% of the scattering of those that carry the heat.", "Half of the heat is carried by phonons below 53 cm⁻¹, and nine tenths below 94, in a spectrum that reaches 721. Half is carried by free paths of over 40 nm, in modes that hold 0.18% of the heat capacity. Half is carried by phonons that are faster than 3.5 km/s, and half by those that live longer than 11 ps. These medians follow whichever modes still carry the heat, so more scattering can raise them.", "By frequency, 36% of the heat is carried below 40 cm⁻¹, and from there, in steps of 20 cm⁻¹, the shares are 33, 18, 4, 2, 1, 1 and 1%, with 5% above 180. By branch, counted from the lowest at each wavevector, the first 6 carry 26, 41, 22, 1, 0 and 1%, and the other 78 together 9%.", "These are the 8 modes with the largest shares of the heat on this mesh of 245 wavevectors, each with its number of equivalent wavevectors, its frequency, speed and lifetime, and their joint share: branch 2 at q = (1/7, 0, 0), ×4, 32 cm⁻¹, 4.0 km/s, 37 ps, 12.6%; branch 3 at q = (1/7, 0, 0), ×4, 57 cm⁻¹, 6.9 km/s, 11 ps, 11.0%; branch 1 at q = (0, 0, 1/5), ×2, 32 cm⁻¹, 3.9 km/s, 34 ps, 5.5%; branch 2 at q = (1/7, 0, 1/5), ×8, 39 cm⁻¹, 3.4 km/s, 12 ps, 5.0%; branch 2 at q = (1/7, 1/7, 1/5), ×8, 53 cm⁻¹, 3.5 km/s, 11 ps, 4.5%; branch 2 at q = (0, 0, 1/5), ×2, 32 cm⁻¹, 3.8 km/s, 28 ps, 4.5%; branch 2 at q = (1/7, 1/7, 0), ×4, 44 cm⁻¹, 3.6 km/s, 17 ps, 4.2%; branch 3 at q = (1/7, 0, 1/5), ×8, 80 cm⁻¹, 6.0 km/s, 2.9 ps, 3.9%. The modes nearest Γ also stand for the longer waves that the mesh misses, so their shares, and those of the lowest frequencies, depend on the mesh. The four-phonon rates are sampled at random, so the lifetime and share of a mode that is scattered mostly that way can be far off.", "It would be 13% higher without four-phonon scattering, the same with one isotope of each element, and the same by relaxation times, which treat every collision as resisting the flow. Tunnelling between modes gives 34% of it, or 1.0 W/(m K), which is left out of the shares of the heat above. Tunnelling isn't calculated again for any figure in grains, with one isotope or without four-phonon scattering. Our own correction for the longest sound waves, which phono3py's mesh samples poorly, gives 17% of the conductivity. In grains of 100 nm, whose walls scatter every phonon, it is 2.26 W/(m K), or 77% as much.", "At 600 K its phonons are strongly damped. Heat then also shifts their frequencies, which is left out, and can change the value by a third or more.", "A separate calculation of its harmonic spectrum, by frozen waves, found no imaginary mode at its own wavevectors."]}, "run_times": {"this_property": ["Drawing of randomly displaced supercells: 3 s on 4 vCPUs (Intel Xeon).", "r²SCAN single point, 54 runs: from 8 s (84 atoms, 4 k-points) to 33 s (140 atoms, 6 k-points) on 16 vCPUs, summing to 16 min.", "r²SCAN DFPT permittivity and Born charges with their ground state (28 atoms, 64 k-points, 64-point k-mesh for the density and further k-points of its own for the field's response): 19 s on 16 vCPUs (AMD EPYC).", "phono3py and FourPhonon, phonon Boltzmann transport with three-phonon scattering and randomly sampled four-phonon processes, after a fit of force constants to given forces (28 atoms, 245 three-phonon q-points): 4.9 min on 16 vCPUs (AMD EPYC).", "Together these used 5.6 vCPU-hours."]}}